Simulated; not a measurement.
{"formula": "RuIrS4", "space_group": "P2_1/c", "property": "Bader charges", "method": {"name": "r²SCAN, with Bader's analysis of the density", "program": "our DFT code", "known_error": "In our tests on over 100 crystals, our DFT code's and VASP's mean charges of an element differed by 0.01 e in the median, and by about 0.3 e at most, in perchlorates, where our DFT code's match a calculation with all the electrons."}, "notes": ["A Bader charge is not an oxidation state: in a salt it's usually smaller, and in an alloy it also counts how the atoms share the space.", "Our own script averages the atoms' charges, and gives any maximum of the density on a bond between two like atoms of a non-metal or metalloid to those atoms.", "Electrons between the atoms, as in an electride, count as an atom's unless the density has a maximum there.", "The values leave out spin–orbit coupling."], "caution": "The crystal's structure or ground state is in some doubt; see the notes after the results.", "structure": {"cell": {"a": 5.667, "b": 5.665, "c": 5.673, "beta": 90.51}, "sites": [["Ru", "2a", 0, 0, 0], ["Ir", "2d", 0.5, 0, 0.5], ["S", "4e", 0.1177, 0.1204, 0.6203], ["S", "4e", 0.3706, 0.6266, 0.6274]], "relaxed_in": "r²SCAN", "starting_structure": "a calculated one from the Alexandria database"}, "values": {"mean_charges_e": {"Ru": 0.72, "Ir": 0.61, "S": -0.33}, "mean_basin_volumes_Å3": {"Ru": 13.4, "Ir": 15.1, "S": 15.6}}, "ground_state": {"method": "r²SCAN", "program": "our DFT code", "energy_above_hull_meV_per_atom": 71, "magnetic_order": "ferromagnetic", "kind_of_order_is_decided_in_this_method": false}, "notes_on_the_results": {"notes": ["The remaining notes are on the crystal's structure and ground state.", "The magnetic order is undecided, since no order with opposed spins was tried. DFT often gives a metal weak moments that the real one lacks, so this one's may not be real."]}, "run_times": {"this_property": ["Our DFT code, r²SCAN single point with Bader charges (12 atoms, 490 k-points, spin-polarised): 44 s on 16 vCPUs (AMD EPYC)."]}}